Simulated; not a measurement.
{"formula": "MgZn2Se3", "space_group": "Cc", "property": "band gap under pressure", "method": {"name": "r²SCAN, from cells of slightly less and more volume with the shape and atoms relaxed, at 0 K", "program": "dft", "known_error": "In our tests of r²SCAN on nine mostly stiff crystals without moments, the gap's dE/d ln V was on average 1.0 eV from the measured one and its dE/dP 7 meV per GPa, though a soft crystal's error per GPa can be many times that."}, "notes": ["The remaining notes are on the crystal's structure and ground state.", "The gap in r²SCAN is typically 20 to 30% too narrow, by our tests."], "values": {"gap_slope_with_pressure_meV_per_GPa": 73.2, "gap_slope_with_log_volume_eV": -4.35, "least_direct_gap_slope_with_log_volume_eV": -4.35, "hydrostatic_bulk_modulus_GPa": 59.4}, "structure": {"cell": {"a": 7.051, "b": 12.238, "c": 7.042, "beta": 109.34}, "sites": [["Mg", "4a", 0, 0.0856, 0], ["Zn", "4a", 0.0007, 0.2527, 0.5005], ["Zn", "4a", 0.0019, 0.4172, 0.0005], ["Se", "4a", 0.37, 0.411, 0.1162], ["Se", "4a", 0.3714, 0.2432, 0.629], ["Se", "4a", 0.3861, 0.0824, 0.1296]], "relaxed_in": "r²SCAN", "starting_structure": "a calculated one from the Alexandria database"}, "ground_state": {"method": "r²SCAN", "program": "dft", "energy_above_hull_meV_per_atom": 13, "band_gap_eV": 2.31, "magnetic_order": "none"}, "notes_on_the_results": {"notes": ["With 2% less and more volume (steps of 0.02 in ln V), and the shape and atoms relaxed, the pressure changes by +1.24 and −1.14 GPa, which is a bulk modulus of 59.4 GPa. Each 1% of volume changes a by 0.33%, b by 0.33% and c by 0.34%, and the angles too.", "The r²SCAN gap changes by +88 meV when squeezed and by −86 meV when stretched, so dE/d ln V is −4.35 eV and dE/dP is 73.2 meV per GPa.", "The gap stays direct, so the least direct gap has nearly the same slope."]}, "run_times": {"this_property": ["r²SCAN relaxation in a fixed cell, 7 runs (12 atoms, 135 k-points): from 17 s (2 steps) to 40 s (4 steps) on 16 vCPUs (AMD EPYC), summing to 3.4 min.", "r²SCAN single point with band energies, 3 runs (12 atoms, 36 k-points): from 18 s (bands at 24 k-points) to 22 s (bands at 44 k-points) on 4 vCPUs (AMD EPYC), summing to 58 s.", "Together these used 58 vCPU-minutes."]}}